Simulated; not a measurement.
{"formula": "CePuRh2P2", "space_group": "P-3m1", "property": "relaxed structure and formation energy", "method": {"name": "r²SCAN", "program": "dft", "known_error": "On compounds of Pa to Cm in our tests, with or without rVV10, it missed over 50 measured formation enthalpies by 0.07 to 0.08 eV per atom and 147 volumes by 2.2% on average."}, "notes": ["A learned potential took the relaxation's first steps, and DFT finished it. No distortion of lower symmetry was looked for, except any that an order of spins or orbitals brings, so the crystal may be unstable against one.", "The values with spin–orbit coupling rest on a further run, with no atom moved and the spins started along c. All the others leave it out. With Pa to Cm we haven't tested the coupling's effect on the formation energy against measurement, and it can differ much between functionals and between programs.", "The hull is built from a list of measured and predicted phases of these elements, in the same method. Most of those were relaxed by a learned potential and then loosely by DFT, which in a few left the potential's cell as it was.", "In our tests the cohesive energies of 22 transition metals missed by 0.4 eV per atom on average, and a compound carries its elements' errors in proportion.", "In our tests the cohesive energies of Th to Cm missed by up to 1 eV per atom.", "The density takes Pu's mass number as 244.", "The states at the Fermi level are averaged over about 0.1 eV.", "Our list of phases has no other structure of this formula, so none was compared.", "r²SCAN leaves the 4f electron of trivalent Ce at the Fermi level, which can make an insulator a metal. A partly filled 4f shell has several states in r²SCAN, and a calculation can end in one that is up to 0.1 eV per atom above the lowest.", "A partly filled 5f shell has several states in r²SCAN, and a calculation can end in one that is up to 0.1 eV per atom above the lowest, with another gap and another ranking of the magnetic orders. In our tests, r²SCAN's volumes for metals with moments on plutonium ran from 6% too small to 10% too large.", "The moments on plutonium are the spins alone, without the orbital moment, which opposes the spin and is usually as large or larger. The real moments on plutonium, and their order, may be quite different, and in many such metals they vanish. With five 5f electrons plutonium's real moment is about 1 μB at most, and with six it is zero, so a larger spin here doesn't mean a larger real moment.", "Plutonium has no stable isotope, so this crystal is radioactive.", "DFT can miss strong correlation in the 5f bands of plutonium, so the real states at the Fermi level may be quite different.", "r²SCAN can give a metal moments that are too large, or that the real one lacks, and can choose the wrong order.", "The moment on Ce is the spin alone, without the orbital moment, which opposes the spin and is usually larger."], "caution": "Some of these results are doubtful; see the notes after them.", "values": {"formation_energy_eV_per_atom": -1.317, "energy_above_hull_meV_per_atom": 0, "cohesive_energy_eV_per_atom": 5.46, "band_gap_eV": 0.0, "states_at_fermi_level_per_eV_per_atom": 0.44, "unenhanced_sommerfeld_coefficient_mJ_per_K2_per_mol_of_atoms": 1.05, "density_g_per_cm3": 9.64, "volume_Å3_per_atom": 18.72, "magnetic_order": "antiferromagnetic", "kind_of_order_is_decided_in_this_method": true, "net_moment_μB_per_formula_unit": 0.0, "formation_energy_with_spin_orbit_eV_per_atom": -1.322, "band_gap_with_spin_orbit_eV": 0.0, "states_at_fermi_level_with_spin_orbit_per_eV_per_atom": 0.3, "dimensions_of_bonding": 3, "is_polar": false, "nearest_neighbours_Å": {"Rh–P": 2.38, "Pu–P": 2.96, "Ce–Rh": 2.99}, "neighbours": {"Ce": "6 Rh at 2.99 Å and 6 P at 3.15 Å [CeP₆ octahedron, angles 81 to 99°]", "Pu": "6 P at 2.96 Å and 6 Rh at 3.12 Å [PuP₆ octahedron]", "Rh": "3 P at 2.38 Å, 3 Ce at 2.99 Å and 3 Pu at 3.12 Å [RhP₃ trigonal plane]", "P": "3 Rh at 2.38 Å, 3 Pu at 2.96 Å and 3 Ce at 3.15 Å"}, "shortest_distances_of_other_pairs_Å": {"Ce–Pu": 3.85}, "lowest_mixture_of_other_formulas": [{"formula": "CeRhP", "space_group": "P6_3/mmc", "share_of_atoms": 0.5, "formation_energy_eV_per_atom": -1.392, "structure_is_by_analogy": true}, {"formula": "PuRhP", "space_group": "P6_3/mmc", "share_of_atoms": 0.5, "formation_energy_eV_per_atom": -1.212, "structure_is_from": "OQMD"}], "energy_above_that_mixture_meV_per_atom": -15}, "structure": {"cell": {"a": 4.103, "c": 7.704}, "sites": [["Ce", "1a", 0, 0, 0], ["Pu", "1b", 0, 0, 0.5], ["Rh", "2d", "1/3", "2/3", 0.2362], ["P", "2d", "1/3", "2/3", 0.7313]], "relaxed_in": "r²SCAN", "before_relaxation": {"source": "a calculated one from the Alexandria database", "space_group": "P-3m1", "cell": {"a": 4.102, "c": 7.738}, "sites": [["Ce", "1a", 0, 0, 0], ["Pu", "1b", 0, 0, 0.5], ["Rh", "2d", "1/3", "2/3", 0.2359], ["P", "2d", "1/3", "2/3", 0.7298]]}}, "notes_on_the_results": {"notes": ["Through its 6 P, Ce shares faces with 2 Pu, edges with 6 Ce and 6 Rh, and corners with 12 Pu and 6 Rh. Through its 6 P, Pu shares faces with 2 Ce, edges with 6 Pu and 6 Rh, and corners with 12 Ce and 6 Rh. Through its 3 P, Rh shares edges with 3 Ce and 3 Pu, and corners with 3 Ce, 3 Pu and 6 Rh (Rh–P–Rh 119°).", "The formation energy is relative to fcc Ce, distorted δ-Pu (not its usual form, antiferromagnetic in r²SCAN, unlike the real metal), fcc Rh and black P (measured enthalpies usually start from red P or else from white P, which lies higher).", "The relaxed crystal is itself among the listed phases, one from Alexandria.", "In its magnetic order, a distortion strains the crystal by up to 0.2%, which is averaged out in the structure that is given."]}, "run_times": {"relaxation_and_ground_state": ["The learned potential PET-OMat, first guess at the structure, which DFT may not use (6 atoms): 15 s on 4 vCPUs (Intel Xeon).", "r²SCAN single point, 7 runs (spin-polarised): from 66 s (6 atoms, 450 k-points, light settings) to 5.5 min (6 atoms, 972 k-points) on 4 vCPUs (Intel Xeon), summing to 16 min.", "r²SCAN single point, 6 runs (spin-polarised): from 31 s (12 atoms, 250 k-points, light settings) to 1.8 min (24 atoms, 144 k-points, light settings) on 16 vCPUs, summing to 6.3 min.", "r²SCAN relaxation, 2 runs (spin-polarised, 6 steps): 75 s (12 atoms, 168 k-points) and 1.9 min (6 atoms, 405 k-points) on 16 vCPUs.", "r²SCAN single point with band energies (12 atoms, 400 k-points, bands at 288 k-points, spin-polarised): 66 s on 16 vCPUs (AMD EPYC).", "r²SCAN single point with density of states (12 atoms, 105 k-points, 840-point k-mesh for the density of states, spin-polarised): 39 s on 16 vCPUs (Intel Xeon).", "r²SCAN+SOC single point with density of states (12 atoms, 105 k-points, 840-point k-mesh for the density of states): 12 min on 16 vCPUs (Intel Xeon).", "Together these used 7.4 vCPU-hours."]}}